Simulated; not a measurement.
{"formula": "Y2Ir3Al", "space_group": "R-3m", "property": "surface energy and work function", "of": {"face": "(0 1 -1 2)", "termination": "half a plane of IrAl, with Y at 0.96 Å beneath it as cut"}, "method": {"name": "r²SCAN on a slab", "program": "dft", "known_error": "In our r²SCAN tests, work functions were 0.2 eV too low on average and up to 0.7 (37 faces of 16 crystals), and five elements' mean surface energies within 21% of measurement; compounds' are untested."}, "notes": ["The surface stress is rough: in our test on one face of a metal, it went from 0.8 to 1.9 N/m with the mesh and the thickness.", "The cut leaves half of one plane on each side, and a face that ends in a whole plane can have very different values.", "The slab is bare and stoichiometric. A learned potential (PET-OMat) chose its cut and starting positions, from which r²SCAN relaxed it. A reconstruction may have been missed, and no other thickness was tried.", "The values leave out spin–orbit coupling."], "structure": {"cell": {"a": 5.572, "c": 11.931}, "sites": [["Y", "6c", 0, 0, 0.3726], ["Ir", "9d", 0.5, 0, 0.5], ["Al", "3a", 0, 0, 0]], "relaxed_in": "r²SCAN", "starting_structure": "a calculated one from the Alexandria database", "slab": {"atoms": 48, "thickness_A": 15.0, "surface_cell": {"a": 5.12, "b": 11.14, "gamma": 90.0}}}, "values": {"surface_energy_J_per_m2": 1.76, "work_function_eV": 3.67, "tensile_surface_stress_averaged_over_directions_N_per_m": 2.6, "outer_atoms_move_out_from_slab_middle_A": {"Ir": -0.25, "Al": -0.08}}, "ground_state": {"method": "r²SCAN", "program": "dft", "energy_above_hull_meV_per_atom": 0, "magnetic_order": "none"}, "notes_on_the_results": {"notes": ["The cut breaks 24.6 Y–Ir (2.94 to 3.17 Å), 10.5 Y–Al (3.25 Å), 7.0 Ir–Al (2.56 Å), 7.0 Ir–Ir (2.79 Å) and 7.0 Y–Y (3.04 to 3.35 Å) bonds per nm², for the two new faces together.", "Another cut of this face gives 1.79 J/m², as the mean of its two sides."]}, "run_times": {"this_property": ["The learned potential PET-OMat, first guess at the structure, which DFT may not use (6 atoms): 20 s on 4 vCPUs (Intel Xeon).", "The learned potential PET-OMat, screening and relaxations of candidate slabs, 3 runs (at most 112 atoms): from 28 s (1 face) to 2.0 min (12 faces) on 16 vCPUs, summing to 3.3 min.", "r²SCAN relaxation in a fixed cell, 7 runs (cell with vacuum): from 11 s (24 atoms, 49 k-points, 4 steps) to 2.5 min (24 atoms, 56 k-points, 8 steps) on 16 vCPUs, summing to 8.2 min.", "r²SCAN single point, 10 runs: from 25 s (24 atoms, 121 k-points, cell with vacuum) to 5.8 min (48 atoms, 66 k-points, cell with vacuum) on 16 vCPUs, summing to 13 min.", "r²SCAN single point, 3 runs (6 atoms): from 80 s (1,700 k-points) to 4.3 min (1,980 k-points) on 4 vCPUs (Intel Xeon), summing to 7.0 min.", "Together these used 7.1 vCPU-hours.", "These runs were for 7 cuts of its faces together."]}}